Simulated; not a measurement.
{"formula": "Fe3OF5", "space_group": "Pmn2_1", "property": "a calculation that gave no result", "of": {"calculation": "magnetocrystalline anisotropy", "settings": {"functional": "r2SCAN", "self-consistent": false}}, "method": {"name": "magnetocrystalline anisotropy, for the crystal as relaxed in r²SCAN+U (U = 2.5 eV on Fe)", "program": "dft"}, "notes": ["The remaining notes are on the crystal's structure and ground state.", "In our tests on five chlorides and bromides, the gap in r²SCAN with a U was up to 1.5 eV too narrow. We have tested no fluoride, whose gap may be several eV too narrow.", "r²SCAN+U can choose the wrong magnetic order, or give one to a crystal that really has none."], "caution": "The crystal's structure or ground state is in some doubt; see the notes after the results.", "structure": {"cell": {"a": 3.149, "b": 4.748, "c": 14.194}, "sites": [["Fe", "2a", 0, 0.2107, 0], ["Fe", "2a", 0, 0.2315, 0.3489], ["Fe", "2a", 0, 0.2672, 0.6774], ["O", "2a", 0, 0.9485, 0.4466], ["F", "2a", 0, 0.5294, 0.2465], ["F", "2a", 0, 0.5412, 0.9166], ["F", "2a", 0, 0.569, 0.576], ["F", "2a", 0, 0.9491, 0.1093], ["F", "2a", 0, 0.9608, 0.7729]], "relaxed_in": "r²SCAN+U (U = 2.5 eV on Fe)", "starting_structure": "a calculated one from the Alexandria database"}, "ground_state": {"method": "r²SCAN+U", "program": "dft", "energy_above_hull_meV_per_atom": 23, "magnetic_order": "antiferromagnetic"}, "notes_on_the_results": {"notes": ["The anisotropy is not settled, since the spins' response to spin–orbit coupling comes out unstable. An unstable response may be the method's fault, or the calculated collinear order may be no minimum.", "The remaining notes are on the crystal's structure and ground state.", "Another structure of this formula, one from the Materials Project in space group C2/m, lies 9 meV per atom below the crystal.", "In rougher runs, whose k-points may differ, another magnetic order lies only 3.4 meV per Fe above the one that is given, and has a gap in r²SCAN+U that is about 0.4 eV wider."]}, "run_times": {"this_calculation": ["r²SCAN single point with force-theorem magnetic anisotropy, stopped by an error, 3 runs (18 atoms, 70 k-points, spin-polarised): 4.5 to 5.5 min each on 16 vCPUs (AMD EPYC), summing to 15 min."]}}